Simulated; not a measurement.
{"material": "amorphous In₈₅W₁₀Al₅ oxide", "family": "amorphous oxide semiconductors", "design": {"base": "In", "second": "W", "second_percent": 10, "third": "Al", "third_percent": 5, "fourth": null, "fourth_percent": 0}, "nominal_atomic_percent": {"Al": 1.89, "In": 32.08, "O": 62.26, "W": 3.77}, "method": "The learned potential PET-MAD-S 1.6 cooled 6 melts of about 100 atoms (starting temperature 3200 to 3500 K) at 70 to 78 K/ps, with its pressure corrected to DFT's, to 45% of their starting temperature, and then to 300 K in a few ps. r²SCAN+rVV10 then relaxed each glass's atoms and volume at 0 K. Springs kept the hot anions from pairing. So fast a quench leaves more disorder than a real glass has, and the composition may really crystallise or unmix. VASP then calculated the cells in r²SCAN+rVV10 at one k-point, without spin. A cell counts as relaxed if no force is over 0.15 eV/Å. A learned potential proposes how the ions follow a strain or a field, and directions in which it slides are pinned. That can leave one cell's modulus a fifth too high. The moduli are Voigt's averages, an upper bound. Neighbours are counted within 1.32 times the cation's usual distance to its three nearest anions, and their means are over the cations. The mean bond length averages each kind of bond's median. The formation energy is from the elements' crystals and molecules, whose runs had their own cutoff and k-meshes, with no correction. The electrons' responses are plain r²SCAN's. ε∞ is from our DFT code, by perturbation theory on a 3×3×3 mesh, with the cells as VASP had relaxed them. The ions' part of κ is VASP's, with Born charges from a finite field at one k-point. The spectrum is VASP's, of independent electrons on a 3×3×3 mesh, with the empty bands raised by HSE06's shift. Tauc's line is fitted where α is 30,000 to 200,000 per cm, and no gap is given where it ends well below the cells' lowest transitions. The index is at 633 nm, from our DFT code's ε∞, with that spectrum's dispersion.", "check_against_measurements": {"summary": "Against measurements on dense films and bulk glasses of oxides and oxynitrides, this method's mean error, and its root-mean-square error in a change, were: density 1% low and 5% (45 cases); Young's modulus 18% low and 21% (29 cases); index 1% high and 3% (34 cases); dielectric constant κ 3% low and 37% (76 cases); Tauc gap 13% low and 23% (31 cases, and 1 with no value). Over amorphous materials of all sorts, they were 1% high and 2% for 50 bond lengths, and 1% high and 13% for 53 coordination numbers. No formation energy or thermal conductivity was compared. Those cases had ε∞ from VASP's finite field at one k-point, so the index and κ with our DFT code's ε∞ haven't been compared with measurements.", "properties": {"density": {"bar": "met", "least_change_taken_as_resolved": "12%"}, "Young's modulus": {"bar": "missed, with an error in a change of 21% (23% among films), against a bar of 11% and 64% for predicting no change", "least_change_taken_as_resolved": "26%"}, "refractive index": {"bar": "missed, with an error in a change of 4.1% among films, against a bar of 3.5% and 19% for predicting no change", "least_change_taken_as_resolved": "7%"}, "dielectric constant κ": {"bar": "missed, with an error in a change of 37% (45% among films), against a bar of 15% and 90% for predicting no change", "least_change_taken_as_resolved": "57%"}, "mean bond length": {"bar": "missed, with an error in a change of 2.7% among films, against a bar of 2% and 22% for predicting no change", "least_change_taken_as_resolved": "4%"}, "mean coordination number": {"bar": "missed, with an error in a change of 13% (15% among films), against a bar of 10% and 69% for predicting no change", "least_change_taken_as_resolved": "17%"}}}, "density_g_per_cm3": {"mean": 6.792, "standard_error": 0.057, "cells": 6}, "youngs_modulus_gpa": {"mean": 96.837, "standard_error": 2.942, "cells": 6}, "refractive_index": {"mean": 2.148, "standard_error": 0.011, "cells": 4}, "static_dielectric_constant": {"mean": 16.663, "standard_error": 0.515, "cells": 4}, "tauc_gap_ev": {"mean": 2.756, "standard_error": 0.058, "cells": 4}, "mean_coordination": {"mean": 5.533, "standard_error": 0.034, "cells": 6}, "mean_bond_length_angstrom": {"mean": 2.113, "standard_error": 0.004, "cells": 6}, "formation_energy_ev_per_atom": {"mean": -1.909, "standard_error": 0.007, "cells": 6}, "reuss_lower_bound_on_youngs_modulus_gpa": 84.446, "neighbours": {"Al": {"O": {"number": 4.455, "median_distance_angstrom": 1.79}}, "In": {"O": {"number": 5.596, "median_distance_angstrom": 2.155}}, "O": {"Al": {"number": 0.131, "median_distance_angstrom": 1.79}, "In": {"number": 2.88, "median_distance_angstrom": 2.155}, "W": {"number": 0.339, "median_distance_angstrom": 1.883}}, "W": {"O": {"number": 5.522, "median_distance_angstrom": 1.883}}}, "spectrum": {"note": "Near and below the gap it includes the defect states that so fast a quench leaves.", "photon_energy_ev": [1.8, 2.3, 2.8, 3.3, 3.8, 4.3, 4.8, 5.3, 5.8], "epsilon_2": [0.0, 0.005, 0.074, 0.305, 0.812, 1.329, 2.048, 2.546, 2.881]}, "notes_on_the_results": {"remarks": ["HSE06's highest filled and lowest empty levels at Γ, which may be a defect's, lie 2.76, 2.61, 2.63, 2.37 eV apart in the cells. It puts the six levels on each side of the gap 1.05 eV further apart, on average, than r²SCAN does.", "Tauc's line is fitted to the cells' mean r²SCAN spectrum of independent electrons, raised by that much, where α is 30,000 to 200,000 cm⁻¹. α first reaches 10,000 cm⁻¹ at 3.10 eV and 100,000 cm⁻¹ at 4.15 eV.", "The cells' own indices are 2.118, 2.166, 2.160, 2.148, and those cells' mean density is 6.776 g/cm³."]}, "run_times": ["r²SCAN response to a field in our DFT code, 4 runs (97 to 101 atoms): 30 to 32 s each on one H100."]}